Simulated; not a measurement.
{"formula": "Fe2CrAl", "space_group": "Fm-3m", "property": "Bader charges", "method": {"name": "r²SCAN, with Bader's analysis of the density", "program": "our DFT code", "known_error": "In our tests on over 100 crystals, our DFT code's and VASP's mean charges of an element differed by 0.01 e in the median, and by about 0.3 e at most, in perchlorates, where our DFT code's match a calculation with all the electrons."}, "notes": ["A Bader charge is not an oxidation state: in a salt it's usually smaller, and in an alloy it also counts how the atoms share the space.", "Our own script averages the atoms' charges, and gives any maximum of the density on a bond between two like atoms of a non-metal or metalloid to those atoms.", "Electrons between the atoms, as in an electride, count as an atom's unless the density has a maximum there.", "The remaining notes are on the crystal's structure and ground state.", "r²SCAN puts the magnetic metals Cr, Fe and Co too low in energy beside many of their compounds, so one that has been made can seem unstable, most of all where that element is among its competing phases.", "r²SCAN can give a metal moments that are too large, or that the real one lacks, and can choose the wrong order."], "caution": "The crystal's structure or ground state is in some doubt; see the notes after the results.", "values": {"mean_charges_e": {"Fe": -0.93, "Cr": 0.35, "Al": 1.51}, "mean_basin_volumes_Å3": {"Fe": 15.0, "Cr": 11.3, "Al": 7.0}}, "structure": {"cell": {"a": 5.778}, "sites": [["Fe", "8c", 0.25, 0.25, 0.25], ["Cr", "4a", 0, 0, 0], ["Al", "4b", 0.5, 0.5, 0.5]], "relaxed_in": "r²SCAN", "starting_structure": "a calculated one from the Materials Project"}, "ground_state": {"method": "r²SCAN", "program": "our DFT code", "energy_above_hull_meV_per_atom": 176, "magnetic_order": "antiferromagnetic"}, "notes_on_the_results": {"notes": ["The remaining notes are on the crystal's structure and ground state.", "In its magnetic order, a distortion strains the crystal by up to 0.6% and shifts atoms by up to 0.06 Å, which is averaged out in the structure that is given."]}, "run_times": {"this_property": ["Our DFT code, r²SCAN single point with Bader charges (8 atoms, 864 k-points, spin-polarised): 72 s on 4 vCPUs (AMD EPYC)."]}}